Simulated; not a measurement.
{"formula": "Cs4Mn3SnBr12", "space_group": "Im-3m", "property": "orbital make-up of the electronic states", "method": {"name": "r²SCAN+U+rVV10 (U = 1.7 eV on Mn), with Löwdin's projections of the states", "program": "our DFT code", "known_error": "In our tests on eleven compounds of Cr to Ni, VASP's U, which acts on other orbitals than our DFT code's, gave the d states 1 to 9 points more of the valence edge, in one made the lowest empty state another band's, and moved the d states' centre up by up to 0.4 eV and the anion's p down by up to 0.6 in the five where those were compared, while another choice of orbitals often changes a share by 10 to 60% of itself."}, "notes": ["Our DFT code projects the states on free atoms' orbitals, made orthogonal by Löwdin's method, and our own script averages over energy, so counts and shares are approximate.", "A shell's centre is the mean energy of the middle 80% of its filled states, over all its element's atoms, and its marks are the means around their 10% and 90% points. Its count includes its share of the bonds, so a formally empty shell has one too.", "Energies are from the valence-band top, and states are counted down to −12 eV, or −17 for Cs 5p, Sn 5s, Sn 5p and Br 4p. A shell may have gaps between its marks, so its centre is a mean and needn't be a level. Weight in a distant band can pull a mark far out, and the centre too.", "The U lowers the filled states of the shell that it acts on and raises the empty ones, so these figures depend on its size.", "The shares of the highest filled and the lowest empty state are means over any states that are degenerate with them. Those within 0.3 eV can differ, since a flatter band nearby can outweigh that state.", "The rest of the states lies in shells that aren't named, such as most elements' outer s, or in no orbital, as between the atoms. At the lowest empty state it is so large that the named shells are a poor description. Most metals' empty p shells aren't projected on, so their neighbours' counts and shares take in part of that weight.", "The empty d shell of Cs isn't projected on, so the other atoms' shares take in part of that weight.", "These states are calculated without spin–orbit coupling, which would split Br 4p, Cs 5p and Sn 5p.", "The remaining notes are on the crystal's structure and ground state.", "In our tests on five chlorides and bromides, the gap in r²SCAN with a U was up to 1.5 eV too narrow.", "r²SCAN+U+rVV10 can choose the wrong magnetic order, or give one to a crystal that really has none."], "structure": {"cell": {"a": 10.952}, "sites": [["Cs", "8c", 0.25, 0.25, 0.25], ["Mn", "6b", 0, 0.5, 0.5], ["Sn", "2a", 0, 0, 0], ["Br", "12d", 0.25, 0, 0.5], ["Br", "12e", 0.262, 0, 0]], "relaxed_in": "r²SCAN+U+rVV10 (U = 1.7 eV on Mn)", "starting_structure": "a calculated one from the Alexandria database"}, "values": {"filled_shells": {"Cs 5p": {"electrons_per_atom": 6.0, "centre_eV": -7.58, "lower_mark_eV": -7.6, "upper_mark_eV": -7.5}, "Mn 3d": {"electrons_per_atom": 5.2, "centre_eV": -3.88, "lower_mark_eV": -4.7, "upper_mark_eV": -1.8}, "Sn 5s": {"electrons_per_atom": 1.9, "centre_eV": -5.08, "lower_mark_eV": -8.4, "upper_mark_eV": -0.3}, "Sn 5p": {"electrons_per_atom": 1.5, "centre_eV": null, "lower_mark_eV": null, "upper_mark_eV": -2.0}, "Br 4p": {"electrons_per_atom": 5.6, "centre_eV": -2.34, "lower_mark_eV": -4.3, "upper_mark_eV": -1.2}}, "shares_within_0.3_eV_of_the_valence_band_top_percent": {"Br 4p": 60, "Sn 5s": 23, "Mn 3d": 11, "the rest": 7}, "shares_within_0.3_eV_of_the_conduction_band_bottom_percent": {"Sn 5p": 31, "Mn 3d": 27, "Br 4p": 7, "the rest": 36}, "shares_of_the_highest_filled_state_percent": {"Br 4p": 51, "Sn 5s": 21, "Mn 3d": 17, "the rest": 11}, "shares_of_the_lowest_empty_state_percent": {"Mn 3d": 27, "Sn 5p": 24, "Br 4p": 4, "the rest": 45}}, "ground_state": {"method": "r²SCAN+U+rVV10", "program": "our DFT code", "energy_above_hull_meV_per_atom": 24, "magnetic_order": "antiferromagnetic"}, "notes_on_the_results": {"notes": ["Part of Sn 5p lies far down, among the s bands, which pull its lower mark down to −14.9 eV, and can pull its centre too, which comes out at −5.55 eV, so neither is given as a value.", "The highest energy at which Cs 5p holds most of the states is −7.46 eV, and the next band begins 0.15 eV above that."]}, "run_times": {"this_property": ["Our DFT code, r²SCAN+U+rVV10 single point with density of states (40 atoms, 3×3×3 k-mesh, 5×5×5 k-mesh for the density of states, spin-polarised): 1.7 min on 16 vCPUs (Intel Xeon)."]}}